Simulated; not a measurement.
{"formula": "Ni12Sn3Te", "space_group": "P4/mmm", "property": "relaxed structure and formation energy", "method": {"name": "r²SCAN", "program": "dft", "known_error": "On alloys and other crystals with few anions or none in our tests, it missed measured formation enthalpies by 0.05 eV per atom and volumes by 1.5% on average. Its competing phases and elements may have used any of our builds. Put on one zero, their energies agreed within 0.13 meV per atom in nine of ten, but about one magnetic run in fifty ended in another state."}, "notes": ["A learned potential took the relaxation's first steps, and DFT finished it. No distortion of lower symmetry was looked for, except any that an order of spins or orbitals brings, so the crystal may be unstable against one.", "The values with spin–orbit coupling rest on a further run, with no atom moved. All the others leave it out.", "The hull is built from a list of measured and predicted phases of these elements, in the same method. Most of those were relaxed by a learned potential and then loosely by DFT, which in a few left the potential's cell as it was.", "In our tests the cohesive energies of 22 transition metals missed by 0.4 eV per atom on average, and a compound carries its elements' errors in proportion.", "The states at the Fermi level are averaged over about 0.1 eV.", "A label such as Ni1 counts that element's sites, in the structure's order.", "The formation energy is relative to ferromagnetic fcc Ni, grey Sn and trigonal Te.", "Our list of phases has no other structure of this formula, so none was compared."], "values": {"formation_energy_eV_per_atom": -0.075, "energy_above_hull_meV_per_atom": 61, "cohesive_energy_eV_per_atom": 4.32, "band_gap_eV": 0.0, "states_at_fermi_level_per_eV_per_atom": 0.47, "unenhanced_sommerfeld_coefficient_mJ_per_K2_per_mol_of_atoms": 1.11, "density_g_per_cm3": 9.79, "volume_Å3_per_atom": 12.59, "magnetic_order": "none", "formation_energy_with_spin_orbit_eV_per_atom": -0.072, "band_gap_with_spin_orbit_eV": 0.0, "states_at_fermi_level_with_spin_orbit_per_eV_per_atom": 0.48, "dimensions_of_bonding": 3, "is_polar": false, "nearest_neighbours_Å": {"Ni–Sn": 2.59, "Ni–Ni": 2.6, "Ni–Te": 2.61}, "neighbours": {"Ni1, Ni3 and Ni4": "8 Ni at 2.60 to 2.63 Å and 4 Sn at 2.59 to 2.61 Å [cuboctahedron]", "Ni2": "8 Ni at 2.61 Å and 4 Te at 2.61 Å", "Ni5": "8 Ni (2 at 2.60 and 6 at 2.61 Å), 2 Te at 2.61 Å and 2 Sn at 2.63 Å", "Sn1 and Sn2": "12 Ni at 2.59 to 2.63 Å [cuboctahedron]", "Te": "12 Ni at 2.61 Å [TeNi₁₂ cuboctahedron]"}, "shortest_distances_of_other_pairs_Å": {"Sn–Sn": 3.66}, "lowest_mixture_of_other_formulas": [{"formula": "Ni3Sn2", "space_group": "Pnma", "share_of_atoms": 0.391, "formation_energy_eV_per_atom": -0.215, "structure_is_from": "the Materials Project"}, {"formula": "Ni", "share_of_atoms": 0.359}, {"formula": "Ni5SnTe2", "space_group": "I4/mmm", "share_of_atoms": 0.25, "formation_energy_eV_per_atom": -0.205, "structure_is_from": "Alexandria"}], "energy_above_that_mixture_meV_per_atom": 61}, "structure": {"cell": {"a": 3.696, "c": 14.752}, "sites": [["Ni", "1a", 0, 0, 0], ["Ni", "1b", 0, 0, 0.5], ["Ni", "2g", 0, 0, 0.2515], ["Ni", "4i", 0, 0.5, 0.1249], ["Ni", "4i", 0, 0.5, 0.3752], ["Sn", "1c", 0.5, 0.5, 0], ["Sn", "2h", 0.5, 0.5, 0.2482], ["Te", "1d", 0.5, 0.5, 0.5]], "relaxed_in": "r²SCAN", "before_relaxation": {"source": "a calculated one from the Alexandria database", "space_group": "P4/mmm", "cell": {"a": 3.74, "c": 14.916}, "sites": [["Ni", "1a", 0, 0, 0], ["Ni", "1b", 0, 0, 0.5], ["Ni", "2g", 0, 0, 0.2516], ["Ni", "4i", 0, 0.5, 0.125], ["Ni", "4i", 0, 0.5, 0.3754], ["Sn", "1c", 0.5, 0.5, 0], ["Sn", "2h", 0.5, 0.5, 0.2484], ["Te", "1d", 0.5, 0.5, 0.5]]}}, "notes_on_the_results": {"notes": ["Through its 4 Te, Ni2 shares edges with 12 Ni, and corners with 20 Ni (Ni–Te–Ni 120 to 180°). Through its 2 Te, Ni5 shares edges with 3 Ni, and corners with 16 Ni (Ni–Te–Ni 60 to 180°). That count leaves out Sn.", "No lower state came from starting with parallel or opposed spins."]}, "run_times": {"relaxation_and_ground_state": ["The learned potential PET-OMat, first guess at the structure, which DFT may not use (16 atoms): 10 s on 4 vCPUs (AMD EPYC).", "r²SCAN single point, 9 runs (16 atoms): from 7 s (196 k-points, light settings) to 75 s (196 k-points, spin-polarised, light settings) on 4 vCPUs, summing to 6.4 min.", "r²SCAN single point, 5 runs: from 27 s (16 atoms, 196 k-points, spin-polarised, light settings) to 76 s (32 atoms, 100 k-points, spin-polarised, light settings) on 16 vCPUs, summing to 4.2 min.", "r²SCAN relaxation (16 atoms, 196 k-points, 4 steps): 13 s on 16 vCPUs (Intel Xeon).", "r²SCAN single point with band energies (16 atoms, 256 k-points, bands at 123 k-points): 29 s on 16 vCPUs (Intel Xeon).", "r²SCAN single point with density of states (16 atoms, 98 k-points, 784-point k-mesh for the density of states): 13 s on 16 vCPUs (Intel Xeon).", "r²SCAN+SOC single point with density of states (16 atoms, 98 k-points, 784-point k-mesh for the density of states): 1.7 min on 16 vCPUs (Intel Xeon).", "Together these used 2.3 vCPU-hours."]}}